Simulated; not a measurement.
{"formula": "SrCaMgSbAs", "space_group": "Cmc2_1", "property": "point defect", "of": {"defect": "La on Sr's site"}, "method": {"name": "r²SCAN+rVV10 supercell at one k-point, searched from several starting structures in PBEsol, corrected for its size, and set against HSE06's band edges", "program": "VASP 6.6.1, with our DFT code for the band edges and the permittivity, and pydefect 0.10.1 for the correction"}, "notes": ["Charges from +1 to −1 were calculated, in a supercell of 50 atoms whose images lie 11.7 Å apart. There, at one mean-value k-point, away from Γ, VASP relaxed ten defect structures with PBEsol, and then, with r²SCAN+rVV10, the best at each charge that the defect held. A relaxation stops, often at its first step in the second functional, once it is predicted to gain under 4 meV more in the first or 8 meV in the second, and that gain is counted. One that runs out of steps may have up to 50 meV left. The size correction (after Kumagai and Oba) uses a static permittivity of 13.5 to 15.1 by axis.", "Only the nearest neighbours are listed, so longer bonds may be left out.", "The remaining notes are on the crystal's structure and ground state.", "The gap in r²SCAN+rVV10 is typically 20 to 30% too narrow, by our tests.", "With spin–orbit coupling a gap in r²SCAN+rVV10 is usually too narrow, so it needn't be nearer the real one than the gap without."], "caution": "Some of these results are doubtful; see the notes after them.", "structure": {"cell": {"a": 4.494, "b": 17.094, "c": 7.605}, "sites": [["Sr", "4a", 0, 0.2106, 0], ["Ca", "4a", 0, 0.0344, 0.3557], ["Mg", "4a", 0, 0.4036, 0.1879], ["Sb", "4a", 0, 0.4348, 0.5639], ["As", "4a", 0, 0.1676, 0.5975]], "relaxed_in": "r²SCAN+rVV10", "starting_structure": "a calculated one from the Open Quantum Materials Database"}, "values": {"host_band_gap_eV": 1.56, "stable_charges": [1, 0], "transition_levels": [{"charges": "+1/0", "above_valence_band_eV": 1.54, "below_conduction_band_eV": 0.02, "kind": "shallow donor"}], "formation_energy_with_fermi_level_at_valence_band_top_eV": {"+1": -0.56, "0": 0.97}, "formation_energy_with_fermi_level_in_mid_gap_eV": 0.22, "growth_for_these_energies": {"favours_the_defect": "most", "chemical_potentials_from_elements_at_0_K_eV": {"La": -1.38, "Sr": -0.98}, "in_equilibrium_with": ["solid SrMg₂As₂ from the Materials Project", "solid LaAs from the Materials Project", "solid Ca₅Sb₂As (structure by analogy)", "solid Ca₃LaSb₃ from Alexandria", "solid Sr₂MgSb₂ from OQMD"]}}, "ground_state": {"method": "r²SCAN+rVV10", "program": "our DFT code", "energy_above_hull_meV_per_atom": 0, "magnetic_order": "none"}, "notes_on_the_results": {"notes": ["Aligned by the mean electrostatic potential, HSE06's valence-band top lies 0.20 eV below r²SCAN+rVV10's, and its conduction-band bottom 0.08 eV above r²SCAN+rVV10's, whose gap is 1.29 eV with the supercell's settings. These values leave out spin–orbit coupling, which narrows the ground state's gap by 0.14 eV. Unless it is said below, a deep level stays put while those edges move, so its depth changes by that edge's shift.", "The level (+1/0) is shallow: no deeper state of its electron was found by a search that began in PBEsol, and a hydrogen-like model with a calculated band mass of 0.33 free-electron masses binds it by roughly 0.022 eV.", "At a charge of +1, it has 3 As at 3.01 to 3.07 Å, 2 Sb at 3.30 Å and 3 Mg at 3.62 to 3.81 Å, where Sr had 3 As at 3.15 Å, 2 Sb at 3.39 Å and 3 Mg at 3.59 to 3.81 Å.", "Where La has a partly filled d or f shell, its levels are less sure, since r²SCAN misplaces such a shell. At a charge of −1 the extra electrons spread widely from each of the search's usual starting structures that settled in PBEsol, whose conduction band lies too low. So four distorted starting structures were relaxed again at a k-point where that band lies 0.13 eV higher. None gave a settled structure with those electrons localised in the gap. A DX centre isn't ruled out.", "With the Fermi level at the valence-band top, the formation energy is 3.16 eV at a charge of −1. By these runs that charge is never stable, and in a larger cell the defect may not keep it.", "With the Fermi level less than 0.56 eV above the valence-band top its energy is below zero, so it would form until it had pushed the Fermi level back."], "on_the_method": {"known_error": "Twenty donors' levels were 0.15 eV from measured ones on average, but the seven deeper than 0.1 eV were 0.4 off and the worst 1.4; formation energies were 0.5 eV off for Schottky and Frenkel pairs, nearly all in halides, and a like calculation of neutral oxygen vacancies was 0.8 eV off."}}, "run_times": {"this_property": ["Our DFT code, r²SCAN single point, 2 runs (10 atoms): 16 s (45 k-points) and 40 s (160 k-points) on 4 vCPUs (Intel Xeon).", "Our DFT code, r²SCAN single point with band energies, 2 runs (10 atoms, 45 k-points): 20 s (bands at 8 k-points) and 54 s (bands at 62 k-points) on 4 vCPUs (Intel Xeon).", "Our DFT code, HSE06 single point with band energies (10 atoms, 48 k-points, bands at 1 k-point): 2.4 min on 16 vCPUs (Intel Xeon).", "Our DFT code, r²SCAN single point with band energies (10 atoms, 80 k-points, bands at 4 k-points): 21 s on 4 vCPUs (Intel Xeon).", "Our DFT code, r²SCAN DFPT Γ-point phonons, permittivity and Born charges with their ground state (10 atoms, 80 k-points, further k-points of its own for the field's response): 56 s on 16 vCPUs (AMD EPYC).", "pydefect, finite-size charge corrections, 10 runs: 2 to 3 s each on 4 vCPUs, summing to 21 s.", "Its runs, timed or not, include those on the perfect crystal, and any on an element, but not those behind its hull of competing phases."]}}